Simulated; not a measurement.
{"material": "amorphous SiO₂/largely crystalline HfO₂ with an oxide layer of 75% Ac and 25% Pb", "family": "dipole layers between amorphous silica and largely crystalline hafnia", "design": {"dopant": "Pb", "codopant": "Ac", "share": 75}, "added_cations_1e14_per_cm2": {"Ac": 5.44, "Pb": 1.81}, "method": "Learned potentials made this structure. NEP89 quenched the two films, and PET-MAD relaxed them, and then, with every mass set to 25 u, melted the middle of the stack at 5000 K, held it at 3200 K for 4.5 ps, cooled it to 1400 K in 9 ps and then to 100 K, and relaxed it. r²SCAN at 500 eV (PAW, Γ point, dipole correction) then relaxed it for up to 12 steps, towards 0.12 eV/Å. Atoms tagged 0 stayed where the potentials put them, and those tagged 2 moved as one body. The undoped stacks' and crystalline oxides' values were calculated beforehand in the DFT code, with the same PAW files. A threshold shift is the vacuum step of a blank, which is the same stack with a layer of HfO₂, less this stack's.", "check_against_measurements": "This method missed its check: for six elements, differences between mean shifts were 0.32 V off, where 0.25 was allowed and predicting no change gives 0.44. That supports a large change's direction, and not its size. The other quantities are unchecked. No measured shift was compared for Ac. No measured shift was compared for Pb.", "limits": "There is no silicon channel, gate metal or fixed charge, and the layer was put at the interface by hand. The potentials have no explicit long-range electrostatics. PET-MAD's energies favour large dipoles more than r²SCAN's do, so it probably exaggerates differences between layers. The slab's free faces can set its gap. The melt's height is fixed by an assumed volume for each oxide, which the added thickness mostly repeats.", "note": "This is one small glass. Its step scatters from glass to glass by 0.6 to 1.2 V, depending on the layer, so only the mean of many is a prediction. A state's shares are as the DFT code divides it among the atoms, and another division would give other shares.", "zero_of_the_shifts": "The blank only adds HfO₂ to HfO₂, which should shift nothing, yet its vacuum step lies 0.26 ± 0.05 V from that of the stack with no layer, for an unknown cause. So the zero of these shifts is unsure by about that much, and those from the blank were mostly more negative than the measured ones.", "threshold_shift_of_all_cells_V": {"mean": -0.815, "standard_error": 0.072, "cells": 127, "mean_from_the_stack_with_no_layer": -0.549}, "r2SCAN": {"vacuum_step_hafnia_less_silica_eV": -1.207, "slab_gap_eV": 3.868, "highest_filled_state_shares": {"Si": 0.01, "O": 0.88, "Hf": 0.02, "Pb": 0.01, "Ac": 0.08}, "lowest_empty_state_shares": {"Si": 0.01, "O": 0.51, "Hf": 0.26, "Pb": 0.15, "Ac": 0.07}, "threshold_shift_V": -0.814, "largest_force_left_eV_per_angstrom": 0.079, "dopants": {"Ac": {"effective_coordination_number": 5.32, "oxygen_bond_angstrom": 2.505, "share_of_its_oxygens_on_Si": 0.27, "share_of_its_oxygens_on_Hf": 0.73}, "Pb": {"effective_coordination_number": 3.22, "oxygen_bond_angstrom": 2.314, "share_of_its_oxygens_on_Si": 0.38, "share_of_its_oxygens_on_Hf": 0.62}}, "Si_O_Si_bridges": 43, "oxygens_on_one_Si": 10, "O_O_bonds": 0}, "structure_from_the_learned_potentials": {"cell_angstrom": [10.5, 10.5, 30.0], "elements": "Si O O Si O O Si O O O O O O O O O O O Si Si O Si O O O O Si Si O O Si O O Si Si O Si O Si Si O O O O Si Si O O O O O O O Si Si O O O Si Si Si O O Si O O O Si O O O Si O Hf Hf O Hf O O O Hf O O Hf O O O O O O Hf Hf Hf O O O O Hf O Hf Hf O O Hf Hf O O Hf O Hf Hf O Hf O Hf O Hf O O O O O Hf O O Hf O O O Hf O O O O O O O O O O O Hf O Hf O Pb Ac O O Ac O O Ac O Ac O Pb Ac O Ac O O O", "tags": "1101100101110010011011110110010001000101000001111001001000110110100010101112221221122122211212112222111212211222211211112211221211212112212211121111111111111111111", "positions_angstrom": [[4.371, 9.634, 11.535], [3.579, 6.4, 10.047], [6.627, 9.704, 5.475], [8.867, 2.722, 11.975], [7.467, 6.622, 12.308], [6.718, 4.893, 7.669], [4.509, 2.993, 8.382], [5.881, 2.947, 9.28], [7.6, 8.615, 7.767], [9.831, 2.269, 13.182], [7.96, 4.031, 12.465], [6.904, 10.356, 9.847], [5.556, 5.339, 5.332], [1.045, 4.351, 5.993], [4.074, 9.774, 9.958], [8.348, 3.036, 8.332], [1.243, 9.675, 5.606], [7.555, 4.883, 10.119], [3.894, 5.553, 11.43], [0.204, 8.68, 6.382], [7.828, 1.498, 11.753], [7.952, 10.086, 15.816], [3.292, 4.052, 11.481], [0.01, 0.856, 9.208], [4.457, 6.346, 7.451], [9.268, 9.849, 14.881], [6.977, 0.21, 11.435], [7.862, 9.688, 6.552], [9.864, 2.401, 6.295], [4.791, 3.724, 16.239], [4.021, 10.445, 8.492], [7.293, 3.114, 5.884], [2.915, 6.08, 5.359], [0.395, 2.348, 9.705], [3.371, 5.82, 8.514], [4.822, 3.277, 6.803], [7.117, 3.914, 8.913], [9.164, 9.196, 9.886], [1.555, 5.878, 6.248], [7.094, 5.141, 11.635], [3.652, 4.265, 8.932], [3.831, 10.454, 5.371], [1.917, 5.953, 7.829], [3.85, 1.557, 8.581], [6.113, 4.17, 6.33], [2.118, 3.196, 12.167], [5.49, 5.212, 11.69], [7.552, 9.325, 12.18], [3.22, 9.827, 12.6], [1.891, 1.73, 6.224], [5.171, 9.845, 7.51], [1.502, 2.322, 10.909], [8.015, 0.734, 7.04], [0.844, 2.901, 6.729], [6.782, 7.964, 11.658], [9.223, 9.119, 5.874], [2.683, 10.059, 7.656], [0.941, 3.118, 8.342], [0.142, 9.717, 9.409], [7.682, 8.999, 9.313], [2.395, 0.167, 6.169], [1.115, 9.451, 10.624], [5.211, 8.255, 11.905], [8.362, 2.306, 6.861], [2.621, 2.126, 13.247], [4.749, 7.971, 5.452], [0.517, 7.113, 5.991], [4.431, 6.442, 5.837], [6.984, 7.757, 10.076], [0.293, 8.938, 7.989], [9.644, 3.002, 10.578], [5.069, 9.499, 5.911], [4.702, 7.187, 17.398], [6.465, 2.268, 20.498], [8.934, 0.341, 19.301], [3.695, 9.111, 22.849], [4.812, 7.362, 23.138], [6.177, 0.36, 24.61], [10.141, 7.459, 20.99], [3.693, 5.616, 22.849], [4.81, 0.361, 23.135], [6.913, 6.257, 18.815], [0.947, 2.706, 15.997], [7.476, 9.105, 24.238], [3.695, 2.114, 22.847], [7.675, 8.945, 19.23], [8.945, 5.608, 22.849], [6.221, 2.106, 22.651], [8.62, 0.355, 24.66], [8.504, 3.518, 15.722], [6.511, 7.968, 17.866], [2.227, 9.11, 24.242], [1.945, 5.23, 20.58], [3.371, 3.863, 24.662], [5.136, 9.269, 18.897], [4.951, 3.738, 21.081], [8.62, 3.854, 24.659], [4.81, 3.864, 23.135], [8.625, 7.357, 24.666], [7.472, 2.105, 24.236], [3.766, 0.457, 19.127], [2.718, 5.698, 15.518], [2.528, 9.135, 18.727], [2.224, 2.112, 24.237], [3.738, 7.613, 19.197], [0.928, 3.862, 24.611], [8.946, 9.105, 22.849], [0.988, 9.022, 20.414], [0.635, 7.789, 13.578], [10.064, 7.357, 23.141], [10.06, 3.857, 23.136], [0.975, 9.1, 22.658], [7.475, 5.606, 24.238], [10.355, 9.36, 18.82], [6.32, 9.406, 20.664], [3.376, 7.364, 24.668], [0.948, 2.064, 20.517], [10.446, 5.523, 14.922], [1.158, 4.287, 12.967], [4.965, 0.36, 20.99], [6.223, 9.103, 22.654], [6.183, 7.357, 24.612], [1.665, 6.087, 13.887], [3.86, 5.555, 19.502], [6.178, 3.86, 24.61], [2.224, 5.612, 24.241], [10.221, 0.278, 21.018], [0.971, 2.105, 22.654], [7.392, 8.555, 16.21], [10.175, 3.544, 14.79], [6.222, 5.607, 22.653], [7.898, 2.125, 19.048], [0.973, 5.606, 22.656], [0.026, 3.949, 21.004], [2.387, 3.32, 19.925], [3.37, 0.363, 24.66], [8.944, 2.104, 22.846], [5.23, 1.916, 18.932], [0.933, 7.356, 24.617], [0.929, 0.362, 24.611], [0.03, 1.672, 18.812], [5.763, 5.431, 20.472], [1.013, 5.48, 18.919], [10.06, 0.356, 23.136], [6.64, 0.466, 15.379], [4.893, 5.769, 15.372], [0.792, 10.132, 12.856], [2.3, 7.34, 20.614], [5.441, 0.362, 11.969], [3.998, 0.782, 14.504], [7.344, 4.203, 20.433], [7.544, 0.461, 20.855], [0.797, 0.217, 16.874], [2.026, 10.29, 14.943], [6.855, 2.477, 16.929], [8.519, 0.32, 17.175], [9.101, 7.343, 14.418], [2.626, 3.794, 17.409], [3.057, 1.221, 17.422], [9.234, 5.646, 19.721], [5.204, 7.476, 20.84], [3.27, 6.334, 12.693], [2.242, 0.472, 20.418]]}, "structure_after_r2SCAN": {"cell_angstrom": [10.5, 10.5, 30.0], "elements": "Si O O Si O O Si O O O O O O O O O O O Si Si O Si O O O O Si Si O O Si O O Si Si O Si O Si Si O O O O Si Si O O O O O O O Si Si O O O Si Si Si O O Si O O O Si O O O Si O Hf Hf O Hf O O O Hf O O Hf O O O O O O Hf Hf Hf O O O O Hf O Hf Hf O O Hf Hf O O Hf O Hf Hf O Hf O Hf O Hf O O O O O Hf O O Hf O O O Hf O O O O O O O O O O O Hf O Hf O Pb Ac O O Ac O O Ac O Ac O Pb Ac O Ac O O O", "tags": "1101100101110010011011110110010001000101000001111001001000110110100010101112221221122122211212112222111212211222211211112211221211212112212211121111111111111111111", "positions_angstrom": [[4.345, 9.582, 11.519], [3.554, 6.386, 10.048], [6.627, 9.704, 5.475], [8.827, 2.671, 11.942], [7.426, 6.572, 12.317], [6.718, 4.893, 7.669], [4.509, 2.993, 8.382], [5.882, 2.947, 9.271], [7.6, 8.615, 7.767], [9.789, 2.229, 13.146], [7.915, 3.97, 12.441], [6.888, 10.295, 9.839], [5.556, 5.339, 5.332], [1.045, 4.351, 5.993], [4.062, 9.752, 9.939], [8.348, 3.036, 8.332], [1.243, 9.675, 5.606], [7.556, 4.876, 10.117], [3.868, 5.513, 11.424], [0.204, 8.68, 6.382], [7.791, 1.451, 11.714], [7.917, 10.138, 15.745], [3.266, 4.014, 11.468], [-0.0, 0.855, 9.14], [4.457, 6.346, 7.451], [9.247, 9.896, 14.839], [6.946, 0.154, 11.427], [7.862, 9.688, 6.552], [9.864, 2.401, 6.295], [4.748, 3.94, 16.194], [4.021, 10.445, 8.492], [7.293, 3.114, 5.884], [2.915, 6.08, 5.359], [0.373, 2.331, 9.685], [3.371, 5.82, 8.514], [4.822, 3.277, 6.803], [7.117, 3.914, 8.913], [9.183, 9.206, 9.889], [1.555, 5.878, 6.248], [7.064, 5.102, 11.63], [3.652, 4.265, 8.932], [3.831, 10.454, 5.371], [1.917, 5.953, 7.829], [3.85, 1.557, 8.581], [6.113, 4.17, 6.33], [2.086, 3.157, 12.152], [5.464, 5.165, 11.647], [7.518, 9.273, 12.176], [3.22, 9.742, 12.606], [1.891, 1.73, 6.224], [5.171, 9.845, 7.51], [1.469, 2.3, 10.883], [8.015, 0.734, 7.04], [0.844, 2.901, 6.729], [6.767, 7.909, 11.637], [9.223, 9.119, 5.874], [2.683, 10.059, 7.656], [0.941, 3.118, 8.342], [0.157, 9.727, 9.4], [7.709, 8.965, 9.32], [2.395, 0.167, 6.169], [1.16, 9.485, 10.579], [5.191, 8.19, 11.82], [8.362, 2.306, 6.861], [2.56, 2.05, 13.201], [4.749, 7.971, 5.452], [0.517, 7.113, 5.991], [4.431, 6.442, 5.837], [7.054, 7.694, 10.069], [0.293, 8.938, 7.989], [9.609, 2.964, 10.553], [5.069, 9.499, 5.911], [4.576, 7.402, 17.289], [6.352, 2.452, 20.39], [8.813, 0.507, 19.218], [3.567, 9.285, 22.75], [4.684, 7.536, 23.039], [6.049, 0.534, 24.512], [10.027, 7.619, 20.912], [3.565, 5.79, 22.751], [4.682, 0.535, 23.037], [6.751, 6.431, 18.739], [0.832, 2.768, 15.944], [7.348, 9.279, 24.14], [3.567, 2.288, 22.749], [7.552, 9.098, 19.159], [8.817, 5.782, 22.751], [6.093, 2.28, 22.553], [8.492, 0.529, 24.562], [8.417, 3.607, 15.616], [6.395, 8.132, 17.788], [2.099, 9.284, 24.144], [1.816, 5.405, 20.474], [3.243, 4.037, 24.563], [5.017, 9.451, 18.802], [4.82, 3.907, 20.989], [8.492, 4.028, 24.561], [4.682, 4.038, 23.037], [8.497, 7.531, 24.568], [7.344, 2.279, 24.138], [3.653, 0.624, 19.052], [2.62, 5.837, 15.483], [2.401, 9.31, 18.663], [2.096, 2.286, 24.139], [3.612, 7.783, 19.092], [0.8, 4.036, 24.513], [8.818, 9.279, 22.75], [0.875, 9.186, 20.327], [0.568, 7.776, 13.446], [9.936, 7.531, 23.042], [9.932, 4.031, 23.038], [0.847, 9.274, 22.56], [7.347, 5.78, 24.14], [10.229, 9.505, 18.76], [6.195, 9.585, 20.568], [3.248, 7.538, 24.57], [0.823, 2.238, 20.417], [10.374, 5.547, 14.851], [1.127, 4.258, 12.934], [4.824, 0.522, 20.91], [6.095, 9.277, 22.556], [6.055, 7.531, 24.513], [1.587, 6.103, 13.826], [3.734, 5.728, 19.401], [6.05, 4.034, 24.511], [2.096, 5.786, 24.143], [10.087, 0.455, 20.936], [0.843, 2.279, 22.555], [7.378, 8.605, 16.164], [10.097, 3.576, 14.712], [6.094, 5.781, 22.555], [7.783, 2.286, 18.942], [0.845, 5.78, 22.557], [-0.096, 4.121, 20.91], [2.274, 3.483, 19.844], [3.242, 0.537, 24.562], [8.816, 2.278, 22.747], [5.118, 2.082, 18.849], [0.805, 7.53, 24.518], [0.801, 0.536, 24.513], [-0.084, 1.819, 18.729], [5.618, 5.6, 20.375], [0.914, 5.658, 18.809], [9.932, 0.53, 23.038], [6.596, 0.468, 15.259], [4.797, 5.947, 15.296], [0.802, 10.192, 12.845], [2.188, 7.508, 20.528], [5.413, 0.312, 11.947], [3.973, 0.725, 14.514], [7.208, 4.38, 20.348], [7.407, 0.639, 20.764], [0.721, 0.308, 16.815], [2.002, 10.208, 14.944], [6.732, 2.544, 16.789], [8.424, 0.418, 17.099], [9.068, 7.41, 14.363], [2.556, 3.924, 17.323], [2.998, 1.338, 17.319], [9.098, 5.802, 19.599], [5.071, 7.651, 20.752], [3.255, 6.285, 12.69], [2.112, 0.646, 20.335]]}, "run_times": ["melt and quench of 2 cells with the learned potential PET-MAD, 64 runs (163 atoms): 2,033 to 6,212 s each on 4 vCPUs (AMD EPYC, Intel Xeon).", "r²SCAN relaxation, 128 runs (163 atoms): 341 to 1,994 s each on 16 vCPUs (AMD EPYC, Intel Xeon).", "HSE06 single point, 4 runs (163 atoms): 802 to 1,280 s each on 16 vCPUs (AMD EPYC, Intel Xeon)."]}